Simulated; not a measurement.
{"formula": "VMn3Ru4", "space_group": "Pmmm", "property": "orbital make-up of the electronic states", "method": {"name": "r²SCAN, with Löwdin's projections of the states", "program": "our DFT code", "known_error": "In our tests on 61 crystals, our DFT code and VASP agreed within 0.05 eV on a centre and 1 point on a share nine times in ten, but another choice of orbitals often changes a share by 10 to 60% of itself, and typically moves a centre by 0.1 eV, or by 0.3 for an early metal's d and 0.7 for a metal's p."}, "notes": ["Our DFT code projects the states on free atoms' orbitals, made orthogonal by Löwdin's method, and our own script averages over energy, so counts and shares are approximate.", "A shell's centre is the mean energy of the middle 80% of its filled states, over all its element's atoms, and its marks are the means around their 10% and 90% points. Its count includes its share of the bonds, so a formally empty shell has one too.", "Energies are from the Fermi level, and states are counted down to −12 eV, or −17 for V 3d. A shell may have gaps between its marks, so its centre is a mean and needn't be a level. Weight in a distant band can pull a mark far out, and the centre too.", "Densities of states are of both spins, and are converged to about 5%, except beside narrow peaks and in dips. Those at the Fermi level are averaged over about 0.1 eV, so beside a steep edge they take in its tail.", "The rest of the states lies in shells that aren't named, such as most elements' outer s, or in no orbital, as between the atoms. Most metals' empty p shells aren't projected on, so their neighbours' counts and shares take in part of that weight.", "The remaining notes are on the crystal's structure and ground state.", "r²SCAN can give a metal moments that are too large, or that the real one lacks, and can choose the wrong order.", "r²SCAN's large moments on Mn made several metals' volumes over 5% too large in our tests."], "structure": {"cell": {"a": 3.014, "b": 4.228, "c": 8.446}, "sites": [["V", "1a", 0, 0, 0], ["Mn", "1c", 0, 0, 0.5], ["Mn", "2r", 0, 0.5, 0.2524], ["Ru", "1f", 0.5, 0.5, 0], ["Ru", "1h", 0.5, 0.5, 0.5], ["Ru", "2s", 0.5, 0, 0.2411]], "relaxed_in": "r²SCAN", "starting_structure": "a calculated one from the Alexandria database"}, "values": {"filled_shells": {"V 3d": {"electrons_per_atom": 3.8, "centre_eV": -2.77, "lower_mark_eV": -4.8, "upper_mark_eV": -0.8}, "Mn 3d": {"electrons_per_atom": 5.5, "centre_eV": -2.82, "lower_mark_eV": -4.8, "upper_mark_eV": -0.9}, "Ru 4d": {"electrons_per_atom": 7.4, "centre_eV": -2.83, "lower_mark_eV": -4.9, "upper_mark_eV": -0.8}}, "states_at_the_fermi_level_per_eV_per_atom": 0.52, "mean_states_per_eV_per_atom_in_ranges_from_the_fermi_level": {"−1.5 to 0 eV": 1.09, "−0.3 to 0 eV": 0.55, "0 to 0.3 eV": 0.52, "0 to 1.5 eV": 0.95}, "shares_at_the_fermi_level_percent": {"Ru 4d": 52, "Mn 3d": 20, "V 3d": 12, "the rest": 16}, "states_at_the_fermi_level_per_eV_per_atom_of_its_element": {"V 3d": 0.5, "Mn 3d": 0.27, "Ru 4d": 0.54}}, "ground_state": {"method": "r²SCAN", "program": "our DFT code", "energy_above_hull_meV_per_atom": 0, "magnetic_order": "ferromagnetic"}, "notes_on_the_results": {"notes": ["Within 1.5 eV of the Fermi level the density of states, per eV and atom and averaged over about 0.1 eV, is highest (1.62) at −1.40 eV. Within 1.5 eV of the Fermi level it is lowest (0.51) at +0.10 eV."]}, "run_times": {"this_property": ["Our DFT code, r²SCAN single point with density of states (8 atoms, 540 k-points, 2,816-point k-mesh for the density of states, spin-polarised): 49 s on 16 vCPUs (AMD EPYC)."]}}